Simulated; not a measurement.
{"material": "amorphous In₆₆Mg₁₉Sn₁₅ oxide", "family": "amorphous oxide semiconductors", "design": {"base": "In", "second": "Sn", "second_percent": 15, "third": "Mg", "third_percent": 19, "fourth": null, "fourth_percent": 0}, "nominal_atomic_percent": {"In": 26.61, "Mg": 7.66, "O": 59.68, "Sn": 6.05}, "method": "One cell of this glass, which learned potentials quenched from the melt and DFT then relaxed. One cell's values scatter about the glass's. Springs kept the hot anions from pairing. So fast a quench leaves more disorder than a real glass has, and the composition may really crystallise or unmix. VASP then calculated the cells in r²SCAN+rVV10 at one k-point, without spin. A cell counts as relaxed if no force is over 0.15 eV/Å. A learned potential proposes how the ions follow a strain or a field, and directions in which it slides are pinned. That can leave one cell's modulus a fifth too high. The moduli are Voigt's averages, an upper bound. Neighbours are counted within 1.32 times the cation's usual distance to its three nearest anions, and their means are over the cations. The mean bond length averages each kind of bond's median. The formation energy is from the elements' crystals and molecules, whose runs had their own cutoff and k-meshes, with no correction. The electrons' responses are plain r²SCAN's. ε∞ is from our DFT code, by perturbation theory on a 3×3×3 mesh, with the cells as VASP had relaxed them. The ions' part of κ is VASP's, with Born charges from a finite field at one k-point. The spectrum is VASP's, of independent electrons on a 3×3×3 mesh, with the empty bands raised by HSE06's shift. Tauc's line is fitted where α is 30,000 to 200,000 per cm, and no gap is given where it ends well below the cells' lowest transitions. The index is at 633 nm, from our DFT code's ε∞, with that spectrum's dispersion.", "check_against_measurements": {"summary": "Against measurements on dense films and bulk glasses of oxides and oxynitrides, this method's mean error, and its root-mean-square error in a change, were: density 1% low and 5% (45 cases); Young's modulus 18% low and 21% (29 cases); index 1% high and 3% (34 cases); dielectric constant κ 3% low and 37% (76 cases); Tauc gap 13% low and 23% (31 cases, and 1 with no value). Over amorphous materials of all sorts, they were 1% high and 2% for 50 bond lengths, and 1% high and 13% for 53 coordination numbers. No formation energy or thermal conductivity was compared. Those cases had ε∞ from VASP's finite field at one k-point, so the index and κ with our DFT code's ε∞ haven't been compared with measurements.", "properties": {"density": {"bar": "met", "least_change_taken_as_resolved": "12%"}, "Young's modulus": {"bar": "missed, with an error in a change of 21% (23% among films), against a bar of 11% and 64% for predicting no change", "least_change_taken_as_resolved": "26%"}, "refractive index": {"bar": "missed, with an error in a change of 4.1% among films, against a bar of 3.5% and 19% for predicting no change", "least_change_taken_as_resolved": "7%"}, "dielectric constant κ": {"bar": "missed, with an error in a change of 37% (45% among films), against a bar of 15% and 90% for predicting no change", "least_change_taken_as_resolved": "57%"}, "mean bond length": {"bar": "missed, with an error in a change of 2.7% among films, against a bar of 2% and 22% for predicting no change", "least_change_taken_as_resolved": "4%"}, "mean coordination number": {"bar": "missed, with an error in a change of 13% (15% among films), against a bar of 10% and 69% for predicting no change", "least_change_taken_as_resolved": "17%"}}}, "atoms_in_the_cell": {"In": 26, "Mg": 7, "O": 58, "Sn": 6}, "density_g_per_cm3": 6.302, "youngs_modulus_gpa": 120.61, "mean_coordination": 5.462, "mean_bond_length_angstrom": 2.121, "formation_energy_ev_per_atom": -1.945, "static_dielectric_constant": 14.573, "refractive_index": 2.119, "bulk_modulus_gpa": 113.765, "shear_modulus_gpa": 45.572, "electronic_dielectric_constant": 4.231, "hse06_gap_between_levels_at_gamma_ev": 2.234, "failures": [], "structure_from_the_learned_potential": {"cubic_cell_side_angstrom": 10.829, "positions_angstrom": {"In": [[8.744, 3.501, 0.543], [9.714, 6.653, 9.946], [0.287, 3.649, 9.437], [9.492, 5.888, 5.686], [1.574, 6.634, 8.262], [0.455, 4.138, 3.236], [0.698, 9.488, 9.456], [3.673, 0.694, 1.719], [4.0, 8.746, 10.112], [8.365, 2.315, 4.792], [6.653, 6.082, 9.901], [6.756, 0.939, 2.129], [8.276, 8.799, 7.485], [1.054, 9.057, 1.841], [4.279, 7.338, 6.753], [8.425, 0.409, 9.862], [6.875, 8.446, 1.403], [2.924, 1.459, 9.466], [8.806, 9.697, 4.484], [0.792, 8.12, 5.089], [3.371, 5.659, 3.922], [0.828, 3.664, 6.422], [3.518, 2.481, 5.122], [5.977, 1.184, 7.581], [0.071, 0.763, 7.108], [0.83, 0.607, 4.125]], "Mg": [[5.791, 3.082, 10.329], [0.545, 1.424, 1.04], [5.775, 10.288, 4.858], [3.938, 4.116, 8.492], [8.258, 3.378, 8.341], [1.843, 6.497, 0.632], [6.762, 7.186, 4.504]], "O": [[2.325, 2.137, 0.571], [7.195, 10.518, 8.258], [6.486, 3.484, 4.489], [9.933, 4.767, 1.747], [3.692, 10.696, 10.642], [7.086, 8.955, 5.621], [2.078, 4.287, 4.768], [2.121, 7.978, 9.856], [1.594, 1.826, 5.784], [7.554, 10.411, 0.771], [0.889, 5.54, 9.995], [5.567, 7.725, 2.97], [8.296, 8.316, 2.992], [4.22, 9.049, 5.191], [9.645, 8.167, 5.897], [4.498, 0.671, 6.076], [5.64, 7.716, 10.699], [10.624, 6.389, 3.967], [5.052, 6.082, 5.291], [6.827, 4.505, 0.617], [7.932, 2.703, 2.4], [2.062, 3.169, 8.411], [5.15, 10.403, 2.808], [10.176, 2.678, 7.718], [3.008, 8.181, 1.386], [9.129, 4.648, 9.569], [3.319, 2.319, 3.093], [2.205, 7.969, 6.697], [3.584, 5.999, 8.128], [7.767, 5.793, 3.371], [2.418, 7.478, 3.87], [5.252, 2.157, 1.236], [9.901, 3.813, 4.964], [1.288, 10.153, 5.77], [0.458, 10.424, 0.435], [1.899, 0.046, 8.245], [0.26, 2.064, 2.816], [10.765, 9.513, 3.565], [7.353, 0.513, 4.114], [0.242, 5.529, 7.017], [4.129, 4.254, 10.506], [6.265, 4.567, 8.448], [10.615, 7.874, 8.575], [7.523, 5.93, 6.128], [4.769, 2.127, 8.9], [7.318, 2.648, 6.76], [9.837, 10.446, 8.523], [0.061, 7.37, 1.147], [7.554, 2.271, 9.854], [4.421, 3.594, 6.556], [4.734, 4.802, 2.613], [7.952, 7.28, 8.79], [2.415, 10.346, 2.964], [4.376, 9.11, 7.969], [9.729, 0.691, 5.334], [2.134, 5.0, 2.035], [10.177, 2.172, 10.616], [8.227, 6.921, 0.635]], "Sn": [[3.064, 9.985, 6.685], [6.659, 4.332, 2.659], [6.183, 4.462, 6.299], [9.356, 6.645, 2.346], [3.527, 3.633, 1.437], [3.865, 8.738, 3.156]]}}, "structure_relaxed_by_dft": {"cubic_cell_side_angstrom": 10.811, "positions_angstrom": {"In": [[8.732, 3.491, 0.543], [9.693, 6.635, 9.927], [0.292, 3.641, 9.416], [9.474, 5.869, 5.669], [1.58, 6.625, 8.246], [0.453, 4.139, 3.229], [0.683, 9.466, 9.44], [3.671, 0.699, 1.716], [3.986, 8.729, 10.099], [8.351, 2.305, 4.793], [6.619, 6.063, 9.891], [6.76, 0.932, 2.121], [8.252, 8.765, 7.468], [1.053, 9.038, 1.842], [4.303, 7.341, 6.758], [8.406, 0.4, 9.838], [6.849, 8.427, 1.418], [2.922, 1.455, 9.447], [8.782, 9.678, 4.478], [0.784, 8.105, 5.088], [3.362, 5.664, 3.919], [0.834, 3.654, 6.41], [3.516, 2.485, 5.106], [5.963, 1.182, 7.576], [0.071, 0.761, 7.096], [0.821, 0.603, 4.116]], "Mg": [[5.787, 3.078, 10.316], [0.548, 1.432, 1.035], [5.763, 10.275, 4.854], [3.94, 4.115, 8.478], [8.243, 3.375, 8.326], [1.838, 6.488, 0.627], [6.745, 7.16, 4.504]], "O": [[2.317, 2.153, 0.556], [7.185, 10.493, 8.231], [6.458, 3.466, 4.484], [9.921, 4.76, 1.734], [3.719, 10.689, 10.622], [7.055, 8.927, 5.615], [2.076, 4.28, 4.759], [2.109, 7.966, 9.841], [1.598, 1.814, 5.765], [7.564, 10.379, 0.774], [0.893, 5.529, 9.972], [5.545, 7.688, 2.974], [8.27, 8.292, 2.999], [4.212, 9.042, 5.179], [9.618, 8.147, 5.883], [4.483, 0.678, 6.066], [5.623, 7.704, 10.691], [10.608, 6.375, 3.951], [5.041, 6.073, 5.291], [6.818, 4.496, 0.618], [7.934, 2.69, 2.404], [2.065, 3.168, 8.381], [5.159, 10.369, 2.782], [10.158, 2.675, 7.699], [3.009, 8.173, 1.376], [9.116, 4.635, 9.552], [3.308, 2.317, 3.08], [2.217, 7.949, 6.684], [3.608, 6.009, 8.141], [7.757, 5.772, 3.367], [2.397, 7.476, 3.853], [5.255, 2.163, 1.247], [9.885, 3.802, 4.959], [1.279, 10.127, 5.761], [0.481, 10.415, 0.437], [1.896, 0.043, 8.233], [0.252, 2.065, 2.811], [10.734, 9.5, 3.55], [7.332, 0.511, 4.112], [0.259, 5.53, 6.988], [4.137, 4.268, 10.488], [6.261, 4.545, 8.44], [10.581, 7.856, 8.546], [7.508, 5.921, 6.117], [4.761, 2.137, 8.892], [7.31, 2.638, 6.748], [9.82, 10.431, 8.507], [0.051, 7.365, 1.129], [7.536, 2.259, 9.837], [4.406, 3.59, 6.55], [4.722, 4.791, 2.616], [7.918, 7.256, 8.777], [2.416, 10.34, 2.969], [4.375, 9.116, 7.965], [9.708, 0.685, 5.327], [2.123, 5.003, 2.027], [10.16, 2.159, 10.586], [8.203, 6.913, 0.636]], "Sn": [[3.058, 9.975, 6.67], [6.643, 4.312, 2.656], [6.17, 4.451, 6.291], [9.339, 6.636, 2.334], [3.517, 3.641, 1.429], [3.857, 8.727, 3.15]]}}, "run_times": ["r²SCAN response to a field in our DFT code, 4 runs (97 to 99 atoms): 27 to 32 s each on one H100."]}